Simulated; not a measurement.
{"formula": "Y2ScP3", "space_group": "P-3m1", "property": "band gap", "method": {"name": "HSE06, without phonons or spin–orbit coupling", "program": "dft", "known_error": "In our tests HSE06 closed several narrow gaps, of up to 0.3 eV, and an optical one of 0.75 eV. A zero can also be false where the real crystal has a lower symmetry."}, "structure": {"cell": {"a": 3.937, "c": 9.625}, "sites": [["Y", "2d", "1/3", "2/3", 0.3271], ["Sc", "1a", 0, 0, 0], ["P", "1b", 0, 0, 0.5], ["P", "2d", "1/3", "2/3", 0.8464]], "relaxed_in": "r²SCAN", "starting_structure": "a calculated one from the Open Quantum Materials Database"}, "values": {"band_gap_eV": 0.0}, "ground_state": {"method": "r²SCAN", "program": "dft", "energy_above_hull_meV_per_atom": 19, "band_gap_eV": 0.0, "magnetic_order": "none"}, "run_times": {"this_property": ["HSE06 single point (6 atoms, 144 k-points): 11 s on 16 vCPUs (AMD EPYC)."]}}